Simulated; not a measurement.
{"formula": "BaGa4Te7", "space_group": "Pmn2_1", "property": "relaxed structure and formation energy", "method": {"name": "r²SCAN+rVV10", "program": "dft"}, "notes": ["A learned potential took the relaxation's first steps, and DFT finished it. No distortion of lower symmetry was looked for, except any that an order of spins or orbitals brings, so the crystal may be unstable against one.", "The values with spin–orbit coupling rest on a further run, with no atom moved. All the others leave it out.", "The hull is built from a list of measured and predicted phases of these elements, in the same method. Most of those were relaxed by a learned potential and then loosely by DFT, which in a few left the potential's cell as it was.", "A label such as Ga1 counts that element's sites, in the structure's order.", "The formation energy is relative to bcc Ba, α-Ga and trigonal Te.", "Our list of phases has no other structure of this formula, so none was compared.", "The gap in r²SCAN+rVV10 is typically 20 to 30% too narrow, by our tests.", "With spin–orbit coupling a gap in r²SCAN+rVV10 is usually too narrow, so it needn't be nearer the real one than the gap without."], "caution": "Some of these results are doubtful; see the notes after them.", "structure": {"cell": {"a": 16.608, "b": 7.029, "c": 6.74}, "sites": [["Ba", "2a", 0, 0.1447, 0], ["Ga", "4b", 0.1215, 0.6659, 0.334], ["Ga", "4b", 0.2489, 0.179, 0.3481], ["Te", "2a", 0, 0.8646, 0.4677], ["Te", "4b", 0.1111, 0.3154, 0.4547], ["Te", "4b", 0.1111, 0.6908, 0.9491], ["Te", "4b", 0.2394, 0.1839, 0.9528]], "relaxed_in": "r²SCAN+rVV10", "before_relaxation": {"source": "a calculated one from the Alexandria database", "space_group": "Pmn2_1", "cell": {"a": 16.876, "b": 7.164, "c": 6.917}, "sites": [["Ba", "2a", 0, 0.1308, 0], ["Ga", "4b", 0.1217, 0.6634, 0.3052], ["Ga", "4b", 0.2492, 0.1751, 0.3197], ["Te", "2a", 0, 0.8568, 0.4446], ["Te", "4b", 0.1113, 0.3126, 0.4222], ["Te", "4b", 0.1114, 0.6964, 0.925], ["Te", "4b", 0.2406, 0.185, 0.9278]]}}, "values": {"formation_energy_eV_per_atom": -0.679, "energy_above_hull_meV_per_atom": 24, "cohesive_energy_eV_per_atom": 3.34, "band_gap_eV": 1.23, "gap_is_direct": false, "least_direct_gap_eV": 1.25, "density_g_per_cm3": 5.53, "volume_Å3_per_atom": 32.78, "magnetic_order": "none", "formation_energy_with_spin_orbit_eV_per_atom": -0.672, "band_gap_with_spin_orbit_eV": 1.05, "least_direct_gap_with_spin_orbit_eV": 1.06, "dimensions_of_bonding": 3, "is_polar": true, "nearest_neighbours_Å": {"Ga–Te": 2.58, "Ba–Te": 3.7}, "neighbours": {"Ba": "12 Te at 3.70 to 4.28 Å [BaTe₁₂ anticuboctahedron]", "Ga1 and Ga2": "4 Te at 2.58 to 2.67 Å [GaTe₄ tetrahedron, angles 102 to 126°]", "Te1": "2 Ga at 2.62 Å (101° apart) and 2 Ba at 3.72 and 4.09 Å", "Te2 and Te3": "2 Ga at 2.58 to 2.61 Å (102 to 103° apart) and 2 Ba (1 at 3.70 to 3.77 and 1 at 4.27 to 4.28 Å)", "Te4": "3 Ga (1 at 2.65, 1 at 2.66 and 1 at 2.67 Å) and 1 Ba at 4.00 Å"}, "lowest_mixture_of_other_formulas": [{"formula": "BaGa2Te4", "space_group": "P4/nbm", "share_of_atoms": 0.583, "formation_energy_eV_per_atom": -0.932, "structure_is_by_analogy": true}, {"formula": "Ga2Te3", "space_group": "Cc", "share_of_atoms": 0.417, "formation_energy_eV_per_atom": -0.382, "structure_is_from": "the Materials Project"}], "energy_above_that_mixture_meV_per_atom": 24}, "notes_on_the_results": {"notes": ["Through its 12 Te, Ba shares faces with 2 Ba, edges with 2 Ba and 8 Ga, and corners with 10 Ga. Through its 4 Te, Ga1 shares edges with 2 Ba, and corners with 3 Ba and 5 Ga (Ga–Te–Ga 101 to 105°). Through its 4 Te, Ga2 shares edges with 2 Ba, and corners with 2 Ba and 6 Ga (Ga–Te–Ga 102 to 105°).", "No moments survive from a start with parallel spins.", "The band gap is indirect, from a point near k = (0.36, 0, 0) to a point near k = (0, 0.08, 0). At their nearest, the two edges' k-points lie 0.15 Å⁻¹ apart. The least direct gap lies at Γ. Here k is in the reciprocal axes of the conventional cell.", "Its band edges weren't searched for again with spin–orbit coupling, so its gap with that may be too wide."], "on_the_method": {"known_error": "On compounds with a large volume per atom in our tests, it missed measured formation enthalpies by 0.06 eV per atom and volumes by 1.7% on average. Its competing phases and elements may have used any of our builds. Put on one zero, their energies agreed within 0.13 meV per atom in nine of ten, but about one magnetic run in fifty ended in another state."}}, "run_times": {"relaxation_and_ground_state": ["The learned potential PET-MAD, first guess at the structure, which DFT may not use (24 atoms): 10 s on 4 vCPUs (Intel Xeon).", "r²SCAN+rVV10 single point, 2 runs (24 atoms): 28 s (18 k-points, spin-polarised) and 30 s (60 k-points) on 16 vCPUs (AMD EPYC).", "r²SCAN+rVV10 single point (24 atoms, 8 k-points): 20 s on 4 vCPUs (AMD EPYC).", "r²SCAN+rVV10 relaxation (24 atoms, 18 k-points, 7 steps): 37 s on 16 vCPUs (AMD EPYC).", "r²SCAN+rVV10 single point with band energies, 4 runs (24 atoms, 18 k-points): from 16 s (bands at 4 k-points) to 41 s (bands at 36 k-points) on 16 vCPUs (AMD EPYC), summing to 1.8 min.", "r²SCAN+rVV10+SOC single point with band energies (24 atoms, 8 k-points, bands at 15 k-points): 67 s on 16 vCPUs (AMD EPYC).", "Together these used 73 vCPU-minutes."]}}